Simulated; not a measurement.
{"material": "NiSi on β-Ga₂O₃(001)", "family": "contacts to zinc oxide and gallium oxide", "design": {"semiconductor": "beta-Ga2O3", "face": "(001)", "contact": "NiSi"}, "name": "NiSi on β-Ga₂O₃(001)", "semiconductor": "beta-Ga2O3", "semiconductor_face": "(001)", "contact": "NiSi", "contact_structure": "MnP type", "contact_space_group": "Pnma", "spin": "none, so any magnetic order is left out", "terminating_element": null, "segregated_element": null, "method": "Periodic cells of alternating semiconductor and contact, each with two interfaces and its own orientation of the contact, which takes the strain. The learned potential PET-MAD chose each cell's endings and arrangement. The DFT code then relaxed all but the semiconductor's middle in r²SCAN (PAW, 480 eV). A barrier joins r²SCAN's Fermi level to the bulk's HSE06 band edges through the electrostatic potential in that middle. It and the interface energy are means of the cell's two interfaces. The interface energy is against the bulk semiconductor and the strained contact, whose strain energy is the learned potential's, at the chemical potentials given, which are in the middle of any range that is left free, and against the pure element for any added atoms. That with no reservoir has each cell at the potentials that favour it least, of those that the two crystals allow. A relaxation has settled once its forces are under 0.12 eV/Å and the next step promises under 0.03 eV, or once they are under 0.35 eV/Å and two steps have gained under 0.03 eV.", "check_against_measurements": {"summary": "This method failed its comparison with measurements on such contacts. Against published electron barriers of 28 contacts on ZnO and β-Ga₂O₃, it was 0.57 eV off (root mean square), and 0.28 eV too low on average. The difference between two contacts was 0.75 eV off, which is worse than the 0.25 eV of predicting none, as it makes barriers vary with the metal far more than measured ones do. Compounds and interface energies are unchecked. That comparison came before the search was made to favour stoichiometric faces, and a rerun of most of its cases was still worse than predicting none. The calculated gaps of ZnO and β-Ga₂O₃ are only 2.50 and 4.19 eV, against a measured 3.35 (as quoted in Allen's thesis, University of Canterbury, 2008) and 4.88 (as quoted by Mock et al., Physical Review B 96, 245205, 2017), so hole barriers are probably too low. So these values are this method's, and aren't known to be a real contact's.", "properties": {}}, "notes": ["every interface is clean and at 0 K; the search lets the outer 3 to 4 Å of each crystal mix, which for a reactive metal can take up most or all of the contact, as that may be only 11 Å thick", "the search is short and can miss the lowest arrangement, and the barriers have no image lowering or band bending", "the k-mesh is shifted to leave out the zone's centre, so states at a band's very edge aren't sampled; a negative barrier means that the Fermi level lies in the band, and its size is rough", "in choosing the cells, any more or less O than a stoichiometric face has was priced at whichever end of the semiconductor's range of chemical potentials favours it least"], "caution": "Some of these results are doubtful; see the notes after them.", "electron_barrier_eV": 0.51, "hole_barrier_eV": 3.67, "hse06_band_gap_eV": 4.19, "interface_energy_J_per_m2": 0.87, "interface_energy_with_no_reservoir_J_per_m2": 1.21, "values_are": "means over the cells", "cells_without_a_result": 0, "barrier_standard_error_eV": 0.17, "barrier_standard_error_is": "from these cells' scatter", "chemical_potentials_against_the_elements_eV": {"Ga": -2.61, "O": -1.74, "Ni": -0.48, "Si": -0.48}, "cells": [{"contact_face": "(111)", "contact_strains_percent": [1.5, -3.6], "area_angstrom2": 37.2, "formula": "Ga32Ni19O50Si20", "electron_barrier_eV": 0.15, "hole_barrier_eV": 4.04, "interface_energy_J_per_m2": 0.29, "rough_electron_barriers_at_the_semiconductors_upper_and_lower_faces_from_the_field_in_its_middle_eV": [0.24, 0.06], "k_mesh": [4, 4, 1], "largest_force_eV_per_angstrom": 0.093, "relaxation_settled": true, "thickest_mixed_layer_angstrom": 0.0, "contact_atoms": 39, "contact_atoms_over_3.6_angstrom_from_the_semiconductors": 22, "structure_from_the_learned_potential": {"lattice_angstrom": [[-6.077, 0.0, 0.0], [1.519, -6.128, 0.0], [-0.176, 2.14, 35.83]], "species": ["Ni", "Si", "Si", "Ni", "Si", "Ni", "Ni", "Ni", "Si", "Si", "Ni", "Si", "Si", "O", "O", "O", "Ga", "Ga", "O", "O", "Ga", "Ga", "O", "O", "O", "O", "Ga", "Ga", "O", "O", "Ga", "Ga", "O", "O", "O", "O", "Ga", "Ga", "O", "O", "Ga", "Ga", "O", "O", "O", "O", "Ga", "Ga", "O", "O", "Ga", "Ga", "O", "O", "O", "O", "Ga", "Ga", "O", "O", "Ga", "Ga", "O", "O", "O", "O", "Ga", "Ga", "O", "O", "Ga", "Ga", "O", "O", "O", "O", "Ga", "Ga", "O", "O", "Ga", "Ga", "O", "O", "O", "O", "Ga", "Ga", "O", "Ga", "O", "Ga", "O", "O", "O", "Si", "Si", "Ni", "Si", "Si", "Ni", "Ni", "Ni", "Ni", "Si", "Ni", "Si", "Si", "Ni", "Si", "Ni", "Ni", "Si", "Ni", "Si", "Si", "Ni", "Si", "Ni", "Ni", "Si"], "cartesian_positions_angstrom": [[-3.571, -5.22, -15.393], [-2.041, -3.578, -15.226], [0.307, -4.534, -15.175], [-4.221, -2.794, -15.119], [0.234, -1.217, -14.898], [-1.976, -1.506, -14.193], [-1.447, -5.287, -13.68], [0.938, -4.113, -13.074], [-3.825, -2.042, -12.982], [-1.394, -3.266, -12.739], [0.139, -1.74, -12.649], [-3.321, -5.793, -12.39], [0.235, -6.113, -12.35], [-2.806, -2.728, -11.778], [-3.048, -5.793, -10.713], [-0.04, -6.072, -10.696], [0.054, -2.651, -10.394], [-3.005, -2.94, -9.897], [-4.616, -3.778, -9.86], [-1.387, -3.764, -9.819], [-1.509, -5.648, -9.484], [-4.579, -5.662, -9.451], [0.03, -1.416, -8.893], [-3.055, -1.426, -8.856], [-3.023, -5.481, -8.127], [-0.003, -5.528, -8.112], [-4.565, -1.285, -7.431], [-1.514, -1.277, -7.404], [-4.546, -3.197, -7.144], [-1.532, -3.183, -7.133], [-0.003, -4.16, -6.81], [-3.037, -4.182, -6.765], [0.007, -0.925, -6.281], [-3.046, -0.924, -6.279], [-3.038, -4.666, -5.027], [-0.001, -4.641, -5.052], [0.0, -1.377, -4.484], [-3.038, -1.377, -4.484], [-4.557, -2.371, -4.196], [-1.519, -2.371, -4.196], [-4.557, -4.28, -3.866], [-1.519, -4.28, -3.866], [0.0, -0.043, -3.178], [-3.038, -0.043, -3.178], [-3.038, -4.115, -2.462], [0.0, -4.115, -2.462], [-3.038, -6.005, -1.775], [0.0, -6.005, -1.775], [-4.557, -1.787, -1.445], [-1.519, -1.787, -1.445], [-3.038, -2.78, -1.156], [0.0, -2.78, -1.156], [-4.557, -5.652, -0.616], [-1.519, -5.652, -0.616], [-3.038, -3.248, 0.616], [0.0, -3.248, 0.616], [-4.557, -6.119, 1.156], [-1.519, -6.119, 1.156], [-4.557, -0.985, 1.445], [-1.519, -0.985, 1.445], [-4.557, -2.894, 1.775], [-1.519, -2.894, 1.775], [-4.557, -4.785, 2.462], [-1.519, -4.785, 2.462], [-3.038, -2.729, 3.178], [0.0, -2.729, 3.178], [-3.038, -4.619, 3.866], [0.0, -4.619, 3.866], [-4.557, -0.401, 4.196], [-1.519, -0.401, 4.196], [-3.038, -1.394, 4.484], [0.0, -1.394, 4.484], [-4.558, -4.258, 5.048], [-1.518, -4.236, 5.031], [-3.032, -1.856, 6.268], [-0.006, -1.837, 6.286], [-1.52, -4.712, 6.773], [-4.556, -4.732, 6.807], [-3.027, -5.699, 7.15], [-0.011, -5.688, 7.159], [-4.562, -1.486, 7.41], [-1.511, -1.472, 7.43], [-4.566, -3.384, 8.114], [-1.522, -3.415, 8.143], [-3.03, -1.343, 8.78], [-0.025, -1.321, 8.915], [-3.039, -3.253, 9.451], [0.008, -3.22, 9.47], [-3.118, -5.11, 9.913], [-1.549, -6.026, 9.921], [0.012, -5.099, 9.969], [-0.037, -0.06, 10.452], [-4.515, -2.856, 10.65], [-1.53, -2.932, 10.724], [-3.249, -0.82, 11.554], [-4.441, -1.975, 12.041], [-1.332, -2.773, 12.37], [-0.119, -0.793, 12.768], [-2.36, -0.538, 13.056], [-3.848, -4.885, 13.266], [0.524, -3.237, 13.552], [-1.582, -4.602, 13.593], [-3.173, -2.761, 13.912], [-4.19, -0.533, 14.524], [-0.276, -0.958, 15.091], [-0.321, -5.454, 15.497], [-4.864, -3.735, 15.594], [-2.54, -4.642, 15.629], [-1.01, -3.016, 15.757], [-2.678, -1.497, 15.929], [-4.907, -1.77, 16.719], [-4.212, -5.499, 16.918], [-0.371, -5.847, 17.7], [-2.006, -4.283, 17.904], [-0.529, -2.578, 18.023], [-4.206, -3.517, 18.134], [-2.727, -1.818, 18.258], [-4.365, -0.265, 18.47], [-0.53, -0.635, 19.231], [0.164, -4.314, 19.427], [-2.08, -4.567, 20.199]]}, "structure_relaxed_in_r2scan": {"lattice_angstrom": [[-6.077, 0.0, 0.0], [1.519, -6.128, 0.0], [-0.135, 2.159, 35.765]], "species": ["Ni", "Si", "Si", "Ni", "Si", "Ni", "Ni", "Ni", "Si", "Si", "Ni", "Si", "Si", "O", "O", "O", "Ga", "Ga", "O", "O", "Ga", "Ga", "O", "O", "O", "O", "Ga", "Ga", "O", "O", "Ga", "Ga", "O", "O", "O", "O", "Ga", "Ga", "O", "O", "Ga", "Ga", "O", "O", "O", "O", "Ga", "Ga", "O", "O", "Ga", "Ga", "O", "O", "O", "O", "Ga", "Ga", "O", "O", "Ga", "Ga", "O", "O", "O", "O", "Ga", "Ga", "O", "O", "Ga", "Ga", "O", "O", "O", "O", "Ga", "Ga", "O", "O", "Ga", "Ga", "O", "O", "O", "O", "Ga", "Ga", "O", "Ga", "O", "Ga", "O", "O", "O", "Si", "Si", "Ni", "Si", "Si", "Ni", "Ni", "Ni", "Ni", "Si", "Ni", "Si", "Si", "Ni", "Si", "Ni", "Ni", "Si", "Ni", "Si", "Si", "Ni", "Si", "Ni", "Ni", "Si"], "cartesian_positions_angstrom": [[-3.573, -5.261, -15.443], [-2.05, -3.597, -15.23], [0.307, -4.566, -15.18], [-4.232, -2.829, -15.113], [0.237, -1.252, -14.894], [-1.969, -1.537, -14.177], [-1.435, -5.304, -13.675], [0.898, -4.109, -13.09], [-3.847, -2.047, -12.97], [-1.4, -3.293, -12.763], [0.121, -1.744, -12.623], [-3.336, -5.775, -12.389], [0.261, -6.101, -12.331], [-2.806, -2.724, -11.766], [-3.054, -5.788, -10.684], [-0.033, -6.052, -10.669], [0.052, -2.644, -10.388], [-3.006, -2.927, -9.907], [-4.615, -3.753, -9.783], [-1.392, -3.75, -9.78], [-1.514, -5.637, -9.496], [-4.578, -5.649, -9.453], [0.021, -1.406, -8.85], [-3.05, -1.42, -8.833], [-3.02, -5.475, -8.099], [-0.006, -5.517, -8.092], [-4.565, -1.269, -7.434], [-1.508, -1.264, -7.415], [-4.548, -3.176, -7.078], [-1.528, -3.167, -7.084], [-0.002, -4.153, -6.813], [-3.036, -4.168, -6.765], [0.007, -0.911, -6.26], [-3.042, -0.916, -6.264], [-3.037, -4.65, -5.011], [-0.001, -4.627, -5.035], [0.0, -1.377, -4.484], [-3.038, -1.377, -4.484], [-4.557, -2.371, -4.196], [-1.519, -2.371, -4.196], [-4.557, -4.28, -3.866], [-1.519, -4.28, -3.866], [0.0, -0.043, -3.178], [-3.038, -0.043, -3.178], [-3.038, -4.115, -2.462], [0.0, -4.115, -2.462], [-3.038, -6.005, -1.775], [0.0, -6.005, -1.775], [-4.557, -1.787, -1.445], [-1.519, -1.787, -1.445], [-3.038, -2.78, -1.156], [0.0, -2.78, -1.156], [-4.557, -5.652, -0.616], [-1.519, -5.652, -0.616], [-3.038, -3.248, 0.616], [0.0, -3.248, 0.616], [-4.557, -6.119, 1.156], [-1.519, -6.119, 1.156], [-4.557, -0.985, 1.445], [-1.519, -0.985, 1.445], [-4.557, -2.894, 1.775], [-1.519, -2.894, 1.775], [-4.557, -4.785, 2.462], [-1.519, -4.785, 2.462], [-3.038, -2.729, 3.178], [0.0, -2.729, 3.178], [-3.038, -4.619, 3.866], [0.0, -4.619, 3.866], [-4.557, -0.401, 4.196], [-1.519, -0.401, 4.196], [-3.038, -1.394, 4.484], [0.0, -1.394, 4.484], [-4.559, -4.271, 5.028], [-1.519, -4.253, 5.012], [-3.038, -1.862, 6.254], [-0.008, -1.85, 6.265], [-1.524, -4.72, 6.774], [-4.56, -4.736, 6.807], [-3.034, -5.712, 7.091], [-0.012, -5.705, 7.098], [-4.572, -1.494, 7.426], [-1.512, -1.483, 7.436], [-4.567, -3.391, 8.096], [-1.529, -3.417, 8.117], [-3.036, -1.338, 8.756], [-0.026, -1.33, 8.871], [-3.04, -3.258, 9.453], [0.004, -3.225, 9.481], [-3.121, -5.124, 9.864], [-1.558, -6.04, 9.944], [0.005, -5.118, 9.91], [-0.041, -0.062, 10.468], [-4.518, -2.861, 10.624], [-1.538, -2.918, 10.679], [-3.249, -0.86, 11.542], [-4.446, -2.036, 12.074], [-1.343, -2.803, 12.352], [-0.121, -0.848, 12.74], [-2.359, -0.58, 13.047], [-3.82, -4.945, 13.201], [0.521, -3.493, 13.446], [-1.598, -4.648, 13.53], [-3.208, -2.787, 13.906], [-4.214, -0.504, 14.519], [-0.299, -0.944, 15.046], [-0.293, -5.409, 15.445], [-4.844, -3.687, 15.508], [-2.511, -4.609, 15.569], [-0.984, -2.995, 15.748], [-2.673, -1.471, 15.854], [-4.912, -1.754, 16.705], [-4.176, -5.486, 16.844], [-0.364, -5.835, 17.624], [-1.999, -4.276, 17.861], [-0.51, -2.602, 17.999], [-4.184, -3.519, 18.054], [-2.703, -1.81, 18.195], [-4.325, -0.251, 18.42], [-0.495, -0.645, 19.129], [0.204, -4.341, 19.357], [-2.034, -4.582, 20.171]]}}, {"contact_face": "(111)", "contact_strains_percent": [1.5, -3.6], "area_angstrom2": 37.2, "formula": "Ga32Ni22O48Si24", "electron_barrier_eV": 0.56, "hole_barrier_eV": 3.63, "interface_energy_J_per_m2": 1.08, "k_mesh": [4, 4, 1], "largest_force_eV_per_angstrom": 0.056, "relaxation_settled": true, "thickest_mixed_layer_angstrom": 0.0, "contact_atoms": 46, "contact_atoms_over_3.6_angstrom_from_the_semiconductors": 32, "structure_from_the_learned_potential": {"lattice_angstrom": [[-6.077, 0.0, 0.0], [1.519, -6.128, 0.0], [-0.877, 3.21, 37.63]], "species": ["Ni", "Si", "Si", "Ni", "Si", "Ni", "Ni", "Si", "Ni", "Ni", "Si", "Si", "Si", "O", "O", "Ga", "Ga", "O", "O", "Ga", "Ga", "O", "O", "O", "O", "Ga", "Ga", "O", "O", "Ga", "Ga", "O", "O", "O", "O", "Ga", "Ga", "O", "O", "Ga", "Ga", "O", "O", "O", "O", "Ga", "Ga", "O", "O", "Ga", "Ga", "O", "O", "O", "O", "Ga", "Ga", "O", "O", "Ga", "Ga", "O", "O", "O", "O", "Ga", "Ga", "O", "O", "Ga", "Ga", "O", "O", "O", "O", "Ga", "Ga", "O", "O", "Ga", "Ga", "O", "O", "O", "O", "Ga", "Ga", "O", "O", "Ga", "Ga", "O", "O", "Si", "Si", "Si", "Ni", "Ni", "Si", "Ni", "Ni", "Si", "Ni", "Si", "Si", "Ni", "Si", "Ni", "Ni", "Si", "Ni", "Si", "Si", "Ni", "Si", "Ni", "Ni", "Si", "Ni", "Si", "Si", "Ni", "Si", "Ni", "Ni", "Si"], "cartesian_positions_angstrom": [[-4.196, -0.476, -15.229], [0.348, -2.169, -15.059], [-2.014, -1.225, -14.982], [-3.539, -2.897, -15.006], [-1.922, -4.465, -14.681], [0.319, -4.18, -13.861], [-0.246, -0.429, -13.639], [-3.9, -3.666, -12.86], [-2.699, -1.758, -12.757], [-1.799, -4.115, -12.475], [-0.338, -2.348, -12.513], [-4.393, -0.133, -12.302], [-0.319, -5.844, -12.251], [-3.076, -6.122, -10.636], [0.014, -5.879, -10.632], [-3.02, -2.633, -10.395], [0.025, -2.738, -10.18], [-1.562, -3.793, -9.999], [-4.493, -3.728, -9.908], [-4.543, -5.612, -9.436], [-1.534, -5.641, -9.404], [-3.01, -1.427, -8.894], [-0.013, -1.432, -8.824], [0.007, -5.488, -8.104], [-3.039, -5.505, -8.103], [-1.516, -1.301, -7.436], [-4.563, -1.304, -7.424], [-1.516, -3.21, -7.162], [-4.559, -3.2, -7.134], [-3.038, -4.159, -6.785], [0.001, -4.169, -6.772], [-0.002, -0.932, -6.276], [-3.037, -0.944, -6.291], [-3.037, -4.648, -5.037], [-0.002, -4.655, -5.027], [0.0, -1.377, -4.484], [-3.038, -1.377, -4.484], [-4.557, -2.371, -4.196], [-1.519, -2.371, -4.196], [-4.557, -4.28, -3.866], [-1.519, -4.28, -3.866], [0.0, -0.043, -3.178], [-3.038, -0.043, -3.178], [-3.038, -4.115, -2.462], [0.0, -4.115, -2.462], [-3.038, -6.005, -1.775], [0.0, -6.005, -1.775], [-4.557, -1.787, -1.445], [-1.519, -1.787, -1.445], [-3.038, -2.78, -1.156], [0.0, -2.78, -1.156], [-4.557, -5.652, -0.616], [-1.519, -5.652, -0.616], [-3.038, -3.248, 0.616], [0.0, -3.248, 0.616], [-4.557, -6.119, 1.156], [-1.519, -6.119, 1.156], [-4.557, -0.985, 1.445], [-1.519, -0.985, 1.445], [-4.557, -2.894, 1.775], [-1.519, -2.894, 1.775], [-4.557, -4.785, 2.462], [-1.519, -4.785, 2.462], [-3.038, -2.729, 3.178], [0.0, -2.729, 3.178], [-3.038, -4.619, 3.866], [0.0, -4.619, 3.866], [-4.557, -0.401, 4.196], [-1.519, -0.401, 4.196], [-3.038, -1.394, 4.484], [0.0, -1.394, 4.484], [-4.556, -4.244, 5.028], [-1.52, -4.25, 5.037], [-3.04, -1.827, 6.292], [0.002, -1.84, 6.276], [-4.557, -4.731, 6.773], [-1.519, -4.74, 6.786], [0.002, -5.7, 7.133], [-3.04, -5.691, 7.16], [-1.515, -1.468, 7.424], [-4.561, -1.471, 7.436], [-1.518, -3.393, 8.102], [-4.564, -3.412, 8.103], [0.01, -1.341, 8.824], [-3.067, -1.345, 8.895], [-3.025, -3.259, 9.404], [-0.014, -3.287, 9.438], [-0.064, -5.172, 9.905], [-2.993, -5.108, 9.993], [-0.022, -0.031, 10.176], [-3.055, -0.136, 10.39], [-4.57, -3.025, 10.634], [-1.483, -2.773, 10.634], [-4.241, -3.057, 12.253], [-1.685, -2.638, 12.298], [-5.743, -0.423, 12.51], [-2.76, -4.786, 12.477], [-3.382, -1.016, 12.758], [-0.664, -5.239, 12.866], [0.239, -2.346, 13.637], [-4.88, -4.72, 13.861], [-2.641, -4.437, 14.682], [-1.026, -6.007, 15.006], [-4.071, -1.55, 14.985], [-0.356, -0.606, 15.059], [-1.887, -2.297, 15.229], [-0.234, -3.82, 15.435], [-4.072, -3.516, 16.161], [-3.241, -5.947, 16.439], [-0.999, -5.582, 17.215], [-0.891, -1.004, 17.387], [-2.374, -2.724, 17.496], [-4.76, -1.784, 17.587], [-0.17, -3.466, 17.733], [-4.606, -5.007, 17.96], [-2.386, -4.682, 18.699], [-3.054, -1.01, 18.929], [-0.835, -0.684, 19.671], [-5.271, -2.226, 19.898], [-0.683, -3.908, 20.042], [-3.068, -2.967, 20.133], [-4.548, -4.687, 20.246], [-4.442, -0.109, 20.413], [-0.681, -5.873, 21.19], [-1.369, -2.176, 21.469], [-5.207, -1.872, 22.193]]}, "structure_relaxed_in_r2scan": {"lattice_angstrom": [[-6.077, 0.0, 0.0], [1.519, -6.128, 0.0], [-0.772, 3.211, 37.711]], "species": ["Ni", "Si", "Si", "Ni", "Si", "Ni", "Ni", "Si", "Ni", "Ni", "Si", "Si", "Si", "O", "O", "Ga", "Ga", "O", "O", "Ga", "Ga", "O", "O", "O", "O", "Ga", "Ga", "O", "O", "Ga", "Ga", "O", "O", "O", "O", "Ga", "Ga", "O", "O", "Ga", "Ga", "O", "O", "O", "O", "Ga", "Ga", "O", "O", "Ga", "Ga", "O", "O", "O", "O", "Ga", "Ga", "O", "O", "Ga", "Ga", "O", "O", "O", "O", "Ga", "Ga", "O", "O", "Ga", "Ga", "O", "O", "O", "O", "Ga", "Ga", "O", "O", "Ga", "Ga", "O", "O", "O", "O", "Ga", "Ga", "O", "O", "Ga", "Ga", "O", "O", "Si", "Si", "Si", "Ni", "Ni", "Si", "Ni", "Ni", "Si", "Ni", "Si", "Si", "Ni", "Si", "Ni", "Ni", "Si", "Ni", "Si", "Si", "Ni", "Si", "Ni", "Ni", "Si", "Ni", "Si", "Si", "Ni", "Si", "Ni", "Ni", "Si"], "cartesian_positions_angstrom": [[-4.218, -0.492, -15.33], [0.31, -2.187, -15.103], [-2.046, -1.236, -14.979], [-3.565, -2.917, -14.996], [-1.953, -4.483, -14.752], [0.303, -4.198, -13.902], [-0.262, -0.484, -13.643], [-3.931, -3.673, -12.816], [-2.712, -1.782, -12.725], [-1.818, -4.141, -12.59], [-0.336, -2.391, -12.49], [-4.396, -0.119, -12.305], [-0.338, -5.854, -12.265], [-3.065, -6.108, -10.62], [0.002, -5.866, -10.64], [-2.99, -2.664, -10.371], [0.039, -2.74, -10.17], [-1.535, -3.762, -9.855], [-4.481, -3.726, -9.848], [-4.541, -5.609, -9.447], [-1.536, -5.626, -9.408], [-3.009, -1.414, -8.866], [-0.004, -1.419, -8.803], [0.012, -5.479, -8.091], [-3.039, -5.496, -8.082], [-1.514, -1.283, -7.442], [-4.557, -1.283, -7.431], [-1.514, -3.182, -7.089], [-4.558, -3.177, -7.086], [-3.036, -4.148, -6.788], [0.003, -4.157, -6.778], [-0.0, -0.918, -6.258], [-3.034, -0.928, -6.272], [-3.038, -4.634, -5.022], [0.0, -4.64, -5.016], [0.0, -1.377, -4.484], [-3.038, -1.377, -4.484], [-4.557, -2.371, -4.196], [-1.519, -2.371, -4.196], [-4.557, -4.28, -3.866], [-1.519, -4.28, -3.866], [0.0, -0.043, -3.178], [-3.038, -0.043, -3.178], [-3.038, -4.115, -2.462], [0.0, -4.115, -2.462], [-3.038, -6.005, -1.775], [0.0, -6.005, -1.775], [-4.557, -1.787, -1.445], [-1.519, -1.787, -1.445], [-3.038, -2.78, -1.156], [0.0, -2.78, -1.156], [-4.557, -5.652, -0.616], [-1.519, -5.652, -0.616], [-3.038, -3.248, 0.616], [0.0, -3.248, 0.616], [-4.557, -6.119, 1.156], [-1.519, -6.119, 1.156], [-4.557, -0.985, 1.445], [-1.519, -0.985, 1.445], [-4.557, -2.894, 1.775], [-1.519, -2.894, 1.775], [-4.557, -4.785, 2.462], [-1.519, -4.785, 2.462], [-3.038, -2.729, 3.178], [0.0, -2.729, 3.178], [-3.038, -4.619, 3.866], [0.0, -4.619, 3.866], [-4.557, -0.401, 4.196], [-1.519, -0.401, 4.196], [-3.038, -1.394, 4.484], [0.0, -1.394, 4.484], [-4.558, -4.261, 5.017], [-1.521, -4.267, 5.023], [-3.046, -1.844, 6.271], [-0.005, -1.854, 6.258], [-4.566, -4.743, 6.778], [-1.526, -4.754, 6.788], [-0.004, -5.725, 7.086], [-3.049, -5.718, 7.09], [-1.525, -1.491, 7.432], [-4.567, -1.49, 7.441], [-1.528, -3.407, 8.082], [-4.578, -3.421, 8.092], [-0.002, -1.354, 8.802], [-3.079, -1.36, 8.867], [-3.032, -3.276, 9.409], [-0.027, -3.291, 9.448], [-0.088, -5.175, 9.848], [-3.034, -5.14, 9.859], [-0.051, -0.034, 10.17], [-3.097, -0.111, 10.373], [-4.572, -3.035, 10.64], [-1.505, -2.795, 10.622], [-4.236, -3.048, 12.266], [-1.697, -2.657, 12.307], [-5.758, -0.384, 12.492], [-2.757, -4.762, 12.589], [-3.381, -0.994, 12.729], [-0.644, -5.231, 12.816], [0.243, -2.291, 13.643], [-4.88, -4.703, 13.902], [-2.628, -4.418, 14.751], [-1.017, -5.985, 14.998], [-4.055, -1.535, 14.98], [-0.336, -0.587, 15.099], [-1.885, -2.28, 15.326], [-0.208, -3.784, 15.424], [-4.041, -3.503, 16.224], [-3.204, -5.943, 16.504], [-0.952, -5.588, 17.216], [-0.842, -1.004, 17.43], [-2.335, -2.718, 17.556], [-4.724, -1.78, 17.642], [-0.14, -3.458, 17.754], [-4.595, -5.01, 17.996], [-2.341, -4.695, 18.74], [-3.025, -0.989, 18.967], [-0.77, -0.676, 19.712], [-5.225, -2.227, 19.952], [-0.64, -3.908, 20.066], [-3.029, -2.966, 20.152], [-4.522, -4.681, 20.274], [-4.412, -0.097, 20.494], [-0.639, -5.872, 21.204], [-1.317, -2.185, 21.483], [-5.148, -1.907, 22.283]]}}, {"contact_face": "(111)", "contact_strains_percent": [4.7, -6.5], "area_angstrom2": 37.2, "formula": "Ga32Ni22O48Si24", "electron_barrier_eV": 0.96, "hole_barrier_eV": 3.23, "interface_energy_J_per_m2": 0.71, "k_mesh": [4, 4, 1], "largest_force_eV_per_angstrom": 0.115, "relaxation_settled": true, "thickest_mixed_layer_angstrom": 0.0, "contact_atoms": 46, "contact_atoms_over_3.6_angstrom_from_the_semiconductors": 30, "structure_from_the_learned_potential": {"lattice_angstrom": [[6.077, 0.0, 0.0], [1.519, 6.128, 0.0], [-2.453, 2.273, 37.718]], "species": ["Ni", "Si", "Si", "Ni", "Si", "Ni", "Ni", "Si", "Si", "Ni", "Ni", "Si", "Si", "O", "O", "Ga", "Ga", "O", "O", "Ga", "Ga", "O", "O", "O", "O", "Ga", "Ga", "O", "O", "Ga", "Ga", "O", "O", "O", "O", "Ga", "Ga", "O", "O", "Ga", "Ga", "O", "O", "O", "O", "Ga", "Ga", "O", "O", "Ga", "Ga", "O", "O", "O", "O", "Ga", "Ga", "O", "O", "Ga", "Ga", "O", "O", "O", "O", "Ga", "Ga", "O", "O", "Ga", "Ga", "O", "O", "O", "O", "Ga", "Ga", "O", "O", "Ga", "Ga", "O", "O", "O", "O", "Ga", "Ga", "O", "O", "Ga", "Ga", "O", "O", "Si", "Si", "Ni", "Ni", "Si", "Si", "Ni", "Ni", "Si", "Ni", "Si", "Si", "Ni", "Si", "Ni", "Ni", "Si", "Ni", "Si", "Si", "Ni", "Si", "Ni", "Ni", "Si", "Ni", "Si", "Si", "Ni", "Si", "Ni", "Ni", "Si"], "cartesian_positions_angstrom": [[3.168, 2.493, -15.375], [4.453, 0.577, -15.172], [4.379, 4.614, -14.991], [5.564, 2.696, -14.967], [1.397, 3.913, -14.712], [0.181, 0.167, -13.747], [2.749, 0.361, -13.629], [2.99, 2.595, -13.067], [6.263, 2.204, -12.835], [4.781, 3.945, -12.641], [1.292, 4.076, -12.476], [6.015, 5.881, -12.251], [3.052, 5.388, -12.041], [4.545, 0.29, -10.693], [1.525, 0.112, -10.624], [4.573, 3.375, -10.297], [1.512, 3.406, -10.236], [3.034, 2.387, -9.86], [6.084, 2.358, -9.816], [3.039, 0.517, -9.416], [6.072, 0.5, -9.406], [4.575, 4.702, -8.89], [1.504, 4.719, -8.844], [4.551, 0.63, -8.097], [1.527, 0.628, -8.091], [6.072, 4.825, -7.432], [3.039, 4.832, -7.428], [3.037, 2.935, -7.12], [6.077, 2.932, -7.102], [4.556, 1.965, -6.778], [1.52, 1.964, -6.773], [4.556, 5.195, -6.282], [1.518, 5.201, -6.277], [1.52, 1.471, -5.025], [4.556, 1.473, -5.028], [4.557, 4.751, -4.484], [1.519, 4.751, -4.484], [3.038, 3.757, -4.196], [6.076, 3.757, -4.196], [3.038, 1.848, -3.866], [6.076, 1.848, -3.866], [4.557, 6.085, -3.178], [1.519, 6.085, -3.178], [1.519, 2.013, -2.462], [4.557, 2.013, -2.462], [1.519, 0.123, -1.775], [4.557, 0.123, -1.775], [3.038, 4.341, -1.445], [6.076, 4.341, -1.445], [1.519, 3.348, -1.156], [4.557, 3.348, -1.156], [3.038, 0.476, -0.616], [6.076, 0.476, -0.616], [1.519, 2.88, 0.616], [4.557, 2.88, 0.616], [3.038, 0.008, 1.156], [6.076, 0.008, 1.156], [3.038, 5.143, 1.445], [6.076, 5.143, 1.445], [3.038, 3.233, 1.775], [6.076, 3.233, 1.775], [3.038, 1.343, 2.462], [6.076, 1.343, 2.462], [1.519, 3.399, 3.178], [4.557, 3.399, 3.178], [1.519, 1.509, 3.866], [4.557, 1.509, 3.866], [3.038, 5.727, 4.196], [6.076, 5.727, 4.196], [1.519, 4.734, 4.484], [4.557, 4.734, 4.484], [3.04, 1.884, 5.029], [6.075, 1.886, 5.026], [1.52, 4.284, 6.277], [4.558, 4.29, 6.282], [6.077, 1.393, 6.773], [3.041, 1.392, 6.779], [1.52, 0.425, 7.102], [4.56, 0.42, 7.117], [6.075, 4.652, 7.428], [3.041, 4.658, 7.431], [6.069, 2.728, 8.091], [3.044, 2.727, 8.098], [1.533, 4.765, 8.843], [4.536, 4.782, 8.889], [1.522, 2.856, 9.408], [4.556, 2.839, 9.417], [1.512, 0.999, 9.819], [4.561, 0.969, 9.858], [1.526, 6.08, 10.23], [4.543, 6.109, 10.292], [6.071, 3.248, 10.623], [3.052, 3.065, 10.695], [6.064, 4.099, 12.04], [3.104, 3.607, 12.251], [1.749, 5.416, 12.473], [4.337, 5.545, 12.64], [1.339, 1.154, 12.836], [4.606, 0.769, 13.068], [4.848, 3.002, 13.632], [1.341, 3.19, 13.744], [1.638, 5.581, 14.712], [2.032, 0.668, 14.968], [4.733, 4.875, 14.994], [3.142, 2.785, 15.172], [4.427, 0.868, 15.373], [6.288, 2.098, 15.42], [6.59, 4.338, 16.196], [2.96, 4.662, 16.517], [1.731, 0.829, 17.207], [3.577, 2.067, 17.436], [4.814, 0.117, 17.55], [4.814, 4.119, 17.676], [6.023, 2.199, 17.74], [1.798, 3.453, 18.022], [2.108, 5.763, 18.733], [4.556, 5.998, 18.984], [3.343, 2.183, 19.697], [5.196, 3.436, 19.98], [6.406, 1.514, 20.043], [6.407, 5.515, 20.168], [1.568, 3.567, 20.283], [3.41, 4.81, 20.512], [2.183, 0.972, 21.202], [4.63, 1.293, 21.519], [4.928, 3.539, 22.298]]}, "structure_relaxed_in_r2scan": {"lattice_angstrom": [[6.077, 0.0, 0.0], [1.519, 6.128, 0.0], [-2.505, 2.391, 37.756]], "species": ["Ni", "Si", "Si", "Ni", "Si", "Ni", "Ni", "Si", "Si", "Ni", "Ni", "Si", "Si", "O", "O", "Ga", "Ga", "O", "O", "Ga", "Ga", "O", "O", "O", "O", "Ga", "Ga", "O", "O", "Ga", "Ga", "O", "O", "O", "O", "Ga", "Ga", "O", "O", "Ga", "Ga", "O", "O", "O", "O", "Ga", "Ga", "O", "O", "Ga", "Ga", "O", "O", "O", "O", "Ga", "Ga", "O", "O", "Ga", "Ga", "O", "O", "O", "O", "Ga", "Ga", "O", "O", "Ga", "Ga", "O", "O", "O", "O", "Ga", "Ga", "O", "O", "Ga", "Ga", "O", "O", "O", "O", "Ga", "Ga", "O", "O", "Ga", "Ga", "O", "O", "Si", "Si", "Ni", "Ni", "Si", "Si", "Ni", "Ni", "Si", "Ni", "Si", "Si", "Ni", "Si", "Ni", "Ni", "Si", "Ni", "Si", "Si", "Ni", "Si", "Ni", "Ni", "Si", "Ni", "Si", "Si", "Ni", "Si", "Ni", "Ni", "Si"], "cartesian_positions_angstrom": [[3.183, 2.5, -15.401], [4.455, 0.562, -15.156], [4.436, 4.596, -14.98], [5.589, 2.655, -14.994], [1.412, 3.88, -14.704], [0.183, 0.162, -13.749], [2.76, 0.318, -13.618], [2.981, 2.538, -13.008], [6.202, 2.221, -12.807], [4.744, 3.942, -12.668], [1.309, 4.059, -12.477], [6.032, 5.865, -12.244], [3.034, 5.392, -12.02], [4.544, 0.252, -10.665], [1.522, 0.123, -10.604], [4.569, 3.385, -10.315], [1.516, 3.432, -10.243], [3.034, 2.4, -9.838], [6.084, 2.376, -9.816], [3.038, 0.529, -9.422], [6.07, 0.514, -9.412], [4.571, 4.71, -8.859], [1.507, 4.728, -8.808], [4.549, 0.644, -8.086], [1.525, 0.643, -8.079], [6.073, 4.841, -7.44], [3.039, 4.847, -7.441], [3.037, 2.954, -7.078], [6.077, 2.949, -7.07], [4.556, 1.978, -6.782], [1.52, 1.977, -6.778], [4.557, 5.202, -6.267], [1.518, 5.21, -6.259], [1.52, 1.489, -5.015], [4.556, 1.49, -5.018], [4.557, 4.751, -4.484], [1.519, 4.751, -4.484], [3.038, 3.757, -4.196], [6.076, 3.757, -4.196], [3.038, 1.848, -3.866], [6.076, 1.848, -3.866], [4.557, 6.085, -3.178], [1.519, 6.085, -3.178], [1.519, 2.013, -2.462], [4.557, 2.013, -2.462], [1.519, 0.123, -1.775], [4.557, 0.123, -1.775], [3.038, 4.341, -1.445], [6.076, 4.341, -1.445], [1.519, 3.348, -1.156], [4.557, 3.348, -1.156], [3.038, 0.476, -0.616], [6.076, 0.476, -0.616], [1.519, 2.88, 0.616], [4.557, 2.88, 0.616], [3.038, 0.008, 1.156], [6.076, 0.008, 1.156], [3.038, 5.143, 1.445], [6.076, 5.143, 1.445], [3.038, 3.233, 1.775], [6.076, 3.233, 1.775], [3.038, 1.343, 2.462], [6.076, 1.343, 2.462], [1.519, 3.399, 3.178], [4.557, 3.399, 3.178], [1.519, 1.509, 3.866], [4.557, 1.509, 3.866], [3.038, 5.727, 4.196], [6.076, 5.727, 4.196], [1.519, 4.734, 4.484], [4.557, 4.734, 4.484], [3.04, 1.863, 5.018], [6.076, 1.864, 5.015], [1.523, 4.269, 6.258], [4.562, 4.277, 6.266], [6.079, 1.371, 6.776], [3.043, 1.37, 6.78], [1.522, 0.399, 7.069], [4.562, 0.394, 7.077], [6.079, 4.629, 7.44], [3.046, 4.634, 7.439], [6.076, 2.704, 8.078], [3.052, 2.703, 8.085], [1.538, 4.746, 8.807], [4.549, 4.764, 8.858], [1.533, 2.831, 9.41], [4.564, 2.815, 9.419], [1.52, 0.969, 9.815], [4.57, 0.944, 9.838], [1.53, 6.04, 10.242], [4.554, 6.088, 10.314], [6.082, 3.221, 10.601], [3.06, 3.089, 10.662], [6.092, 4.077, 12.018], [3.093, 3.6, 12.242], [1.742, 5.407, 12.474], [4.381, 5.523, 12.666], [1.406, 1.117, 12.805], [4.628, 0.797, 13.004], [4.848, 3.016, 13.614], [1.347, 3.175, 13.746], [1.638, 5.578, 14.702], [2.02, 0.673, 14.99], [4.691, 4.861, 14.977], [3.153, 2.765, 15.151], [4.425, 0.828, 15.397], [6.253, 2.109, 15.377], [6.548, 4.365, 16.201], [2.942, 4.661, 16.517], [1.739, 0.842, 17.22], [3.558, 2.122, 17.449], [4.777, 0.154, 17.562], [4.794, 4.147, 17.706], [6.01, 2.21, 17.735], [1.771, 3.475, 18.019], [2.081, 5.797, 18.728], [4.54, 6.042, 19.024], [3.33, 2.237, 19.731], [5.167, 3.502, 20.013], [6.385, 1.565, 20.044], [6.401, 5.558, 20.189], [1.544, 3.591, 20.302], [3.363, 4.871, 20.533], [2.16, 1.054, 21.235], [4.632, 1.35, 21.548], [4.928, 3.608, 22.372]]}}, {"contact_face": "(101)", "contact_strains_percent": [1.9, -3.6], "area_angstrom2": 74.5, "formula": "Ga64Ni38O96Si40", "electron_barrier_eV": 0.4, "hole_barrier_eV": 3.79, "interface_energy_J_per_m2": 1.38, "rough_electron_barriers_at_the_semiconductors_upper_and_lower_faces_from_the_field_in_its_middle_eV": [0.6, 0.19], "k_mesh": [4, 4, 1], "largest_force_eV_per_angstrom": 0.092, "relaxation_settled": true, "thickest_mixed_layer_angstrom": 0.0, "contact_atoms": 78, "contact_atoms_over_3.6_angstrom_from_the_semiconductors": 48, "structure_from_the_learned_potential": {"lattice_angstrom": [[4.557, 6.128, 0.0], [-7.596, 6.128, 0.0], [0.892, -3.71, 35.706]], "species": ["Si", "Si", "Si", "Ni", "Ni", "Ni", "Ni", "Ni", "Ni", "Ni", "Si", "Ni", "Ni", "Ni", "Ni", "Si", "Ni", "Ni", "Si", "Si", "Si", "Si", "Si", "Si", "O", "O", "O", "O", "Ga", "Ga", "Ga", "Ga", "O", "O", "O", "O", "Ga", "Ga", "Ga", "Ga", "O", "O", "O", "O", "O", "O", "O", "O", "Ga", "Ga", "Ga", "Ga", "O", "O", "O", "O", "Ga", "Ga", "Ga", "Ga", "O", "O", "O", "O", "O", "O", "O", "O", "Ga", "Ga", "Ga", "Ga", "O", "O", "O", "O", "Ga", "Ga", "Ga", "Ga", "O", "O", "O", "O", "O", "O", "O", "O", "Ga", "Ga", "Ga", "Ga", "O", "O", "O", "O", "Ga", "Ga", "Ga", "Ga", "O", "O", "O", "O", "O", "O", "O", "O", "Ga", "Ga", "Ga", "Ga", "O", "O", "O", "O", "Ga", "Ga", "Ga", "Ga", "O", "O", "O", "O", "O", "O", "O", "O", "Ga", "Ga", "Ga", "Ga", "O", "O", "O", "O", "Ga", "Ga", "Ga", "Ga", "O", "O", "O", "O", "O", "O", "O", "O", "Ga", "Ga", "Ga", "Ga", "O", "O", "O", "O", "Ga", "Ga", "Ga", "Ga", "O", "O", "O", "O", "O", "O", "O", "O", "Ga", "Ga", "Ga", "Ga", "O", "O", "O", "O", "Ga", "Ga", "Ga", "Ga", "O", "O", "O", "O", "Si", "Si", "Si", "Si", "Si", "Ni", "Ni", "Si", "Si", "Ni", "Ni", "Ni", "Si", "Ni", "Ni", "Ni", "Ni", "Ni", "Ni", "Ni", "Ni", "Si", "Si", "Si", "Si", "Si", "Si", "Si", "Si", "Si", "Si", "Si", "Si", "Ni", "Ni", "Ni", "Ni", "Ni", "Ni", "Ni", "Ni", "Ni", "Ni", "Ni", "Ni", "Si", "Si", "Si", "Si", "Si", "Si", "Si", "Si", "Si"], "cartesian_positions_angstrom": [[2.705, 6.932, -14.955], [-2.26, 10.898, -14.891], [0.269, 8.915, -14.878], [0.468, 6.624, -14.827], [-1.952, 8.65, -14.652], [-5.437, 6.566, -14.705], [-0.54, 2.648, -14.676], [3.038, 4.616, -14.663], [-2.959, 4.577, -14.606], [-0.045, 0.361, -13.535], [1.308, 2.15, -13.393], [-1.616, 6.383, -13.355], [0.666, 4.501, -13.363], [1.775, 8.266, -13.259], [-3.945, 8.003, -13.148], [-1.496, 4.042, -12.751], [-4.769, 3.997, -12.761], [-2.854, 10.218, -12.645], [-1.652, 8.353, -12.241], [2.533, 3.872, -12.276], [0.339, 6.566, -12.321], [-3.456, 5.867, -12.276], [2.798, 6.431, -12.224], [-6.0, 5.837, -12.175], [0.108, 6.297, -10.667], [-3.123, 6.092, -10.636], [-6.053, 6.366, -10.618], [3.023, 6.402, -10.593], [0.069, 9.631, -10.423], [-3.153, 9.638, -10.337], [-1.502, 3.416, -10.339], [1.596, 3.381, -10.115], [-1.588, 8.367, -10.35], [0.03, 2.417, -9.929], [-3.052, 2.45, -9.886], [-4.476, 8.469, -9.709], [-1.514, 6.533, -9.503], [0.009, 0.55, -9.407], [-4.548, 6.602, -9.382], [1.519, 6.704, -9.367], [-3.044, 10.854, -8.895], [-1.482, 4.684, -8.887], [-4.618, 4.652, -8.89], [1.535, 4.732, -8.802], [-0.032, 6.784, -8.132], [-3.005, 6.716, -8.117], [-6.082, 6.755, -8.079], [3.054, 6.785, -8.077], [-1.528, 10.939, -7.453], [-3.032, 4.807, -7.439], [0.009, 4.838, -7.426], [3.034, 4.842, -7.408], [-1.542, 9.024, -7.257], [0.014, 2.936, -7.128], [-3.04, 2.923, -7.132], [-4.559, 9.069, -7.072], [-3.046, 8.072, -6.8], [-0.018, 8.105, -6.794], [-6.074, 8.088, -6.759], [-1.511, 1.987, -6.762], [-3.029, 11.306, -6.288], [-4.561, 5.158, -6.3], [1.514, 5.232, -6.266], [-1.516, 5.179, -6.288], [-0.009, 7.621, -5.046], [-1.517, 1.475, -5.026], [-3.034, 7.599, -5.044], [-6.078, 7.583, -5.02], [-3.038, 10.878, -4.484], [-4.557, 4.751, -4.484], [1.519, 4.751, -4.484], [-1.519, 4.751, -4.484], [0.0, 3.757, -4.196], [-4.557, 9.885, -4.196], [-3.038, 3.757, -4.196], [-1.519, 9.885, -4.196], [0.0, 1.848, -3.866], [-4.557, 7.976, -3.866], [1.519, 7.976, -3.866], [-1.519, 7.976, -3.866], [-3.038, 12.213, -3.178], [-4.557, 6.085, -3.178], [1.519, 6.085, -3.178], [-1.519, 6.085, -3.178], [0.0, 8.141, -2.462], [-1.519, 2.013, -2.462], [-3.038, 8.141, -2.462], [-6.076, 8.141, -2.462], [0.0, 6.251, -1.775], [3.038, 6.251, -1.775], [-3.038, 6.251, -1.775], [-6.076, 6.251, -1.775], [0.0, 4.341, -1.445], [3.038, 4.341, -1.445], [-3.038, 4.341, -1.445], [-1.519, 10.469, -1.445], [0.0, 9.476, -1.156], [-1.519, 3.348, -1.156], [-3.038, 9.476, -1.156], [1.519, 3.348, -1.156], [0.0, 0.476, -0.616], [-4.557, 6.604, -0.616], [1.519, 6.604, -0.616], [-1.519, 6.604, -0.616], [0.0, 9.008, 0.616], [-1.519, 2.88, 0.616], [-3.038, 9.008, 0.616], [1.519, 2.88, 0.616], [0.0, 0.008, 1.156], [-4.557, 6.136, 1.156], [1.519, 6.136, 1.156], [-1.519, 6.136, 1.156], [0.0, 5.143, 1.445], [3.038, 5.143, 1.445], [-3.038, 5.143, 1.445], [-6.076, 5.143, 1.445], [0.0, 3.233, 1.775], [-4.557, 9.361, 1.775], [-3.038, 3.233, 1.775], [-1.519, 9.361, 1.775], [0.0, 1.343, 2.462], [-4.557, 7.471, 2.462], [1.519, 7.471, 2.462], [-1.519, 7.471, 2.462], [0.0, 9.527, 3.178], [-1.519, 3.399, 3.178], [-3.038, 9.527, 3.178], [1.519, 3.399, 3.178], [0.0, 7.636, 3.866], [-1.519, 1.509, 3.866], [-3.038, 7.636, 3.866], [-6.076, 7.636, 3.866], [0.0, 5.727, 4.196], [3.038, 5.727, 4.196], [-3.038, 5.727, 4.196], [-6.076, 5.727, 4.196], [-4.557, 4.734, 4.484], [-1.519, 4.734, 4.484], [-3.038, 10.861, 4.484], [1.519, 4.734, 4.484], [0.002, 1.884, 5.032], [-4.558, 8.017, 5.028], [1.516, 8.01, 5.028], [-1.515, 8.016, 5.025], [-4.56, 4.298, 6.29], [-1.524, 4.282, 6.278], [-3.029, 10.42, 6.282], [1.516, 4.299, 6.281], [1.516, 7.508, 6.77], [-1.516, 7.516, 6.768], [0.008, 1.384, 6.778], [-4.554, 7.53, 6.78], [-3.037, 6.55, 7.089], [3.04, 6.547, 7.102], [-6.067, 6.557, 7.131], [-0.003, 6.548, 7.144], [-0.005, 4.644, 7.42], [3.042, 4.655, 7.423], [-3.047, 4.656, 7.437], [-1.512, 10.793, 7.446], [-4.572, 8.878, 8.082], [-3.054, 2.71, 8.09], [-1.5, 8.848, 8.09], [0.009, 2.727, 8.093], [-1.54, 4.758, 8.845], [-3.014, 10.916, 8.86], [1.504, 4.765, 8.886], [-4.541, 4.774, 8.923], [-1.503, 2.813, 9.37], [-3.037, 8.987, 9.371], [-0.003, 8.955, 9.42], [1.517, 2.874, 9.461], [-3.079, 7.131, 9.763], [3.056, 7.073, 9.814], [-6.09, 7.142, 9.888], [-0.028, 7.07, 9.957], [-1.586, 6.088, 10.184], [1.532, 6.071, 10.273], [-3.038, 12.204, 10.29], [-4.561, 6.12, 10.327], [-3.002, 3.041, 10.638], [-4.493, 9.337, 10.633], [-1.518, 9.299, 10.64], [-0.066, 3.238, 10.67], [-1.551, 10.004, 12.127], [-4.142, 9.662, 12.217], [-2.815, 2.758, 12.233], [-0.273, 3.2, 12.328], [-2.548, 5.716, 12.42], [-3.04, 11.618, 12.605], [-4.838, 5.693, 12.697], [1.866, 5.666, 12.706], [-6.339, 7.399, 12.902], [-3.464, 7.703, 13.338], [-1.448, 1.399, 13.334], [-0.445, 5.305, 13.323], [-1.172, 7.601, 13.422], [1.669, 3.432, 13.48], [0.136, 9.459, 13.532], [-2.908, 5.197, 14.713], [3.056, 5.244, 14.78], [0.702, 7.148, 14.715], [-1.997, 9.331, 14.8], [-0.363, 3.163, 14.901], [-5.439, 7.32, 14.965], [-2.594, 2.877, 14.983], [-5.189, 5.014, 15.023], [-0.08, 0.832, 15.08], [-3.222, 7.531, 15.582], [-0.712, 5.427, 15.546], [1.819, 3.446, 15.722], [-0.824, 8.025, 16.308], [1.664, 5.985, 16.417], [-3.409, 10.127, 16.359], [-3.496, 4.439, 16.888], [-0.993, 2.406, 16.984], [-5.995, 6.451, 17.047], [-1.175, 10.285, 17.178], [1.321, 8.256, 17.138], [3.87, 6.216, 17.179], [-2.143, 6.256, 17.164], [0.303, 4.249, 17.252], [-4.645, 8.268, 17.254], [-4.306, 5.882, 18.65], [-1.938, 3.974, 18.566], [0.664, 1.893, 18.555], [-0.795, 8.023, 18.649], [1.698, 6.02, 18.668], [-3.335, 10.096, 18.644], [-3.038, 7.765, 18.881], [-0.555, 5.732, 18.893], [1.992, 3.71, 18.792], [-1.155, 10.286, 19.49], [1.426, 8.24, 19.428], [3.892, 6.275, 19.42], [-3.268, 4.673, 20.318], [-0.814, 2.709, 20.12], [-5.823, 6.78, 20.135]]}, "structure_relaxed_in_r2scan": {"lattice_angstrom": [[4.557, 6.128, 0.0], [-7.596, 6.128, 0.0], [0.876, -3.733, 35.743]], "species": ["Si", "Si", "Si", "Ni", "Ni", "Ni", "Ni", "Ni", "Ni", "Ni", "Si", "Ni", "Ni", "Ni", "Ni", "Si", "Ni", "Ni", "Si", "Si", "Si", "Si", "Si", "Si", "O", "O", "O", "O", "Ga", "Ga", "Ga", "Ga", "O", "O", "O", "O", "Ga", "Ga", "Ga", "Ga", "O", "O", "O", "O", "O", "O", "O", "O", "Ga", "Ga", "Ga", "Ga", "O", "O", "O", "O", "Ga", "Ga", "Ga", "Ga", "O", "O", "O", "O", "O", "O", "O", "O", "Ga", "Ga", "Ga", "Ga", "O", "O", "O", "O", "Ga", "Ga", "Ga", "Ga", "O", "O", "O", "O", "O", "O", "O", "O", "Ga", "Ga", "Ga", "Ga", "O", "O", "O", "O", "Ga", "Ga", "Ga", "Ga", "O", "O", "O", "O", "O", "O", "O", "O", "Ga", "Ga", "Ga", "Ga", "O", "O", "O", "O", "Ga", "Ga", "Ga", "Ga", "O", "O", "O", "O", "O", "O", "O", "O", "Ga", "Ga", "Ga", "Ga", "O", "O", "O", "O", "Ga", "Ga", "Ga", "Ga", "O", "O", "O", "O", "O", "O", "O", "O", "Ga", "Ga", "Ga", "Ga", "O", "O", "O", "O", "Ga", "Ga", "Ga", "Ga", "O", "O", "O", "O", "O", "O", "O", "O", "Ga", "Ga", "Ga", "Ga", "O", "O", "O", "O", "Ga", "Ga", "Ga", "Ga", "O", "O", "O", "O", "Si", "Si", "Si", "Si", "Si", "Ni", "Ni", "Si", "Si", "Ni", "Ni", "Ni", "Si", "Ni", "Ni", "Ni", "Ni", "Ni", "Ni", "Ni", "Ni", "Si", "Si", "Si", "Si", "Si", "Si", "Si", "Si", "Si", "Si", "Si", "Si", "Ni", "Ni", "Ni", "Ni", "Ni", "Ni", "Ni", "Ni", "Ni", "Ni", "Ni", "Ni", "Si", "Si", "Si", "Si", "Si", "Si", "Si", "Si", "Si"], "cartesian_positions_angstrom": [[2.692, 6.928, -14.944], [-2.246, 10.92, -14.887], [0.235, 8.939, -14.87], [0.455, 6.644, -14.86], [-1.985, 8.663, -14.68], [-5.484, 6.608, -14.77], [-0.558, 2.664, -14.7], [3.073, 4.609, -14.67], [-2.935, 4.553, -14.621], [-0.066, 0.361, -13.513], [1.26, 2.136, -13.361], [-1.616, 6.384, -13.36], [0.672, 4.521, -13.389], [1.752, 8.286, -13.29], [-3.981, 8.02, -13.172], [-1.486, 4.047, -12.755], [-4.783, 4.028, -12.724], [-2.875, 10.232, -12.626], [-1.643, 8.366, -12.268], [2.499, 3.83, -12.263], [0.348, 6.59, -12.328], [-3.451, 5.888, -12.27], [2.773, 6.407, -12.208], [-5.984, 5.875, -12.187], [0.109, 6.323, -10.66], [-3.12, 6.106, -10.622], [-6.049, 6.339, -10.598], [3.018, 6.393, -10.572], [0.084, 9.621, -10.426], [-3.162, 9.619, -10.326], [-1.483, 3.411, -10.354], [1.603, 3.39, -10.104], [-1.583, 8.38, -10.336], [0.035, 2.416, -9.866], [-3.032, 2.461, -9.84], [-4.478, 8.467, -9.647], [-1.51, 6.538, -9.526], [0.014, 0.547, -9.416], [-4.543, 6.603, -9.378], [1.517, 6.714, -9.365], [-3.043, 10.851, -8.866], [-1.478, 4.693, -8.872], [-4.599, 4.651, -8.86], [1.533, 4.739, -8.76], [-0.03, 6.795, -8.12], [-2.997, 6.721, -8.101], [-6.08, 6.755, -8.061], [3.055, 6.788, -8.062], [-1.524, 10.951, -7.455], [-3.03, 4.815, -7.454], [0.008, 4.85, -7.432], [3.035, 4.856, -7.407], [-1.541, 9.04, -7.211], [0.015, 2.952, -7.081], [-3.037, 2.937, -7.088], [-4.558, 9.086, -7.022], [-3.047, 8.074, -6.803], [-0.014, 8.112, -6.795], [-6.072, 8.095, -6.763], [-1.508, 1.992, -6.764], [-3.027, 11.315, -6.271], [-4.559, 5.166, -6.283], [1.513, 5.244, -6.247], [-1.516, 5.182, -6.276], [-0.008, 7.636, -5.032], [-1.516, 1.489, -5.013], [-3.033, 7.614, -5.03], [-6.078, 7.599, -5.009], [-3.038, 10.878, -4.484], [-4.557, 4.751, -4.484], [1.519, 4.751, -4.484], [-1.519, 4.751, -4.484], [0.0, 3.757, -4.196], [-4.557, 9.885, -4.196], [-3.038, 3.757, -4.196], [-1.519, 9.885, -4.196], [0.0, 1.848, -3.866], [-4.557, 7.976, -3.866], [1.519, 7.976, -3.866], [-1.519, 7.976, -3.866], [-3.038, 12.213, -3.178], [-4.557, 6.085, -3.178], [1.519, 6.085, -3.178], [-1.519, 6.085, -3.178], [0.0, 8.141, -2.462], [-1.519, 2.013, -2.462], [-3.038, 8.141, -2.462], [-6.076, 8.141, -2.462], [0.0, 6.251, -1.775], [3.038, 6.251, -1.775], [-3.038, 6.251, -1.775], [-6.076, 6.251, -1.775], [0.0, 4.341, -1.445], [3.038, 4.341, -1.445], [-3.038, 4.341, -1.445], [-1.519, 10.469, -1.445], [0.0, 9.476, -1.156], [-1.519, 3.348, -1.156], [-3.038, 9.476, -1.156], [1.519, 3.348, -1.156], [0.0, 0.476, -0.616], [-4.557, 6.604, -0.616], [1.519, 6.604, -0.616], [-1.519, 6.604, -0.616], [0.0, 9.008, 0.616], [-1.519, 2.88, 0.616], [-3.038, 9.008, 0.616], [1.519, 2.88, 0.616], [0.0, 0.008, 1.156], [-4.557, 6.136, 1.156], [1.519, 6.136, 1.156], [-1.519, 6.136, 1.156], [0.0, 5.143, 1.445], [3.038, 5.143, 1.445], [-3.038, 5.143, 1.445], [-6.076, 5.143, 1.445], [0.0, 3.233, 1.775], [-4.557, 9.361, 1.775], [-3.038, 3.233, 1.775], [-1.519, 9.361, 1.775], [0.0, 1.343, 2.462], [-4.557, 7.471, 2.462], [1.519, 7.471, 2.462], [-1.519, 7.471, 2.462], [0.0, 9.527, 3.178], [-1.519, 3.399, 3.178], [-3.038, 9.527, 3.178], [1.519, 3.399, 3.178], [0.0, 7.636, 3.866], [-1.519, 1.509, 3.866], [-3.038, 7.636, 3.866], [-6.076, 7.636, 3.866], [0.0, 5.727, 4.196], [3.038, 5.727, 4.196], [-3.038, 5.727, 4.196], [-6.076, 5.727, 4.196], [-4.557, 4.734, 4.484], [-1.519, 4.734, 4.484], [-3.038, 10.861, 4.484], [1.519, 4.734, 4.484], [0.003, 1.867, 5.021], [-4.558, 8.005, 5.017], [1.517, 7.996, 5.014], [-1.515, 8.005, 5.011], [-4.558, 4.291, 6.27], [-1.516, 4.268, 6.258], [-3.031, 10.425, 6.271], [1.519, 4.304, 6.273], [1.516, 7.506, 6.772], [-1.517, 7.52, 6.771], [0.011, 1.385, 6.786], [-4.549, 7.536, 6.787], [-3.034, 6.536, 7.032], [3.042, 6.544, 7.07], [-6.061, 6.554, 7.101], [-0.004, 6.54, 7.097], [0.001, 4.64, 7.433], [3.042, 4.66, 7.443], [-3.04, 4.644, 7.428], [-1.507, 10.792, 7.448], [-4.574, 8.888, 8.074], [-3.046, 2.71, 8.073], [-1.496, 8.86, 8.072], [0.018, 2.721, 8.095], [-1.522, 4.757, 8.798], [-3.012, 10.936, 8.834], [1.502, 4.775, 8.882], [-4.535, 4.777, 8.878], [-1.495, 2.808, 9.374], [-3.036, 9.013, 9.372], [0.002, 8.961, 9.423], [1.527, 2.886, 9.49], [-3.076, 7.154, 9.671], [3.053, 7.071, 9.796], [-6.068, 7.145, 9.892], [-0.023, 7.081, 9.893], [-1.593, 6.102, 10.142], [1.527, 6.092, 10.304], [-3.035, 12.22, 10.312], [-4.523, 6.132, 10.3], [-2.997, 3.077, 10.607], [-4.477, 9.371, 10.638], [-1.524, 9.326, 10.616], [-0.058, 3.194, 10.689], [-1.574, 9.956, 12.145], [-4.132, 9.696, 12.244], [-2.775, 2.993, 12.231], [-0.276, 3.096, 12.36], [-2.44, 5.732, 12.359], [-2.959, 11.665, 12.625], [-4.728, 5.579, 12.631], [1.825, 5.637, 12.72], [-6.079, 7.367, 12.859], [-3.502, 7.65, 13.348], [-1.572, 1.392, 13.395], [-0.432, 5.216, 13.39], [-1.178, 7.55, 13.395], [1.652, 3.417, 13.488], [0.093, 9.389, 13.535], [-2.97, 5.146, 14.678], [3.052, 5.206, 14.79], [0.646, 7.126, 14.762], [-2.033, 9.283, 14.817], [-0.37, 3.102, 14.931], [-5.458, 7.316, 15.013], [-2.611, 2.842, 14.988], [-5.237, 4.977, 15.003], [-0.074, 0.784, 15.02], [-3.237, 7.47, 15.59], [-0.776, 5.397, 15.576], [1.792, 3.432, 15.738], [-0.865, 7.984, 16.337], [1.644, 5.956, 16.413], [-3.427, 10.083, 16.371], [-3.516, 4.43, 16.873], [-1.01, 2.36, 17.001], [-6.028, 6.42, 17.052], [-1.201, 10.248, 17.174], [1.3, 8.241, 17.155], [3.848, 6.182, 17.194], [-2.161, 6.241, 17.228], [0.259, 4.224, 17.258], [-4.656, 8.231, 17.279], [-4.308, 5.856, 18.641], [-1.99, 3.959, 18.571], [0.639, 1.87, 18.585], [-0.82, 8.015, 18.677], [1.689, 5.994, 18.665], [-3.371, 10.058, 18.657], [-3.058, 7.744, 18.912], [-0.567, 5.713, 18.922], [1.955, 3.692, 18.807], [-1.186, 10.311, 19.484], [1.397, 8.209, 19.458], [3.875, 6.26, 19.434], [-3.3, 4.654, 20.333], [-0.852, 2.685, 20.152], [-5.818, 6.766, 20.154]]}}], "notes_on_the_results": {"notes": ["at electron barriers under 0.31 eV the Fermi level is inside r²SCAN's own conduction band, whose electrons may hold the barrier up", "the search could add or remove atoms at the chemical potentials given, as if from a reservoir, and the interface energy includes what that gained; had the two crystals been their only source, with pure elements left over, the same cells would give 1.21 J/m², or less if those elements reacted in turn", "the valence edge is the highest level on the k-mesh, without spin–orbit coupling, so the gap and the hole barrier may be a little over this method's converged values"]}, "run_times": ["structure search with the learned potential PET-MAD, 6 runs (121 to 238 atoms): 407 to 1,558 s each on 16 vCPUs (AMD EPYC, Intel Xeon).", "r²SCAN relaxation, 4 runs (121 to 238 atoms): 87 to 796 s each on 16 vCPUs (AMD EPYC).", "r²SCAN single point (121 atoms): 238 s on 16 vCPUs (AMD EPYC).", "r²SCAN single point, 2 runs (126 atoms): 87 to 89 s each on 16 vCPUs (AMD EPYC).", "r²SCAN single point (238 atoms): 245 s on 60 vCPUs (AMD EPYC)."]}